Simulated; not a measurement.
{"material": "amorphous Ti₈₅Ge₁₀Si₅ oxide", "family": "optical oxide films and glasses", "design": {"base": "Ti", "second": "Si", "second_percent": 5, "third": "Ge", "third_percent": 10, "fourth": null, "fourth_percent": 0}, "nominal_atomic_percent": {"Ge": 3.33, "O": 66.67, "Si": 1.67, "Ti": 28.33}, "method": "The learned potential PET-MAD-S 1.6 cooled 6 melts of about 100 atoms (starting temperature 2900 to 3100 K) at 63 to 69 K/ps, with its pressure corrected to DFT's, to 45% of their starting temperature, and then to 300 K in a few ps. r²SCAN+rVV10 then relaxed each glass's atoms and volume at 0 K. Springs kept the hot anions from pairing. So fast a quench leaves more disorder than a real glass has, and the composition may really crystallise or unmix. VASP then calculated the cells in r²SCAN+rVV10 at one k-point, without spin. A cell counts as relaxed if no force is over 0.15 eV/Å. A learned potential proposes how the ions follow a strain or a field, and directions in which it slides are pinned. That can leave one cell's modulus a fifth too high. The moduli are Voigt's averages, an upper bound. Neighbours are counted within 1.32 times the cation's usual distance to its three nearest anions, and their means are over the cations. The mean bond length averages each kind of bond's median. The formation energy is from the elements' crystals and molecules, whose runs had their own cutoff and k-meshes, with no correction. The electrons' responses are plain r²SCAN's. The spectrum is of independent electrons on a finer mesh, with the empty bands raised by HSE06's shift. Tauc's line is fitted where α is 30,000 to 200,000 per cm, and no gap is given where it ends well below the cells' lowest transitions. The index is at 633 nm, from ε∞ in a finite field, with that spectrum's dispersion.", "check_against_measurements": {"summary": "Against measurements on dense films and bulk glasses of oxides and oxynitrides, this method's mean error, and its root-mean-square error in a change, were: density 1% low and 5% (45 cases); Young's modulus 18% low and 21% (29 cases); index 1% high and 3% (34 cases); dielectric constant κ 3% low and 37% (76 cases); Tauc gap 13% low and 23% (31 cases, and 1 with no value). Over amorphous materials of all sorts, they were 1% high and 2% for 50 bond lengths, and 1% high and 13% for 53 coordination numbers. No formation energy or thermal conductivity was compared.", "properties": {"density": {"bar": "met", "least_change_taken_as_resolved": "12%"}, "Young's modulus": {"bar": "missed, with an error in a change of 21% (23% among films), against a bar of 11% and 64% for predicting no change", "least_change_taken_as_resolved": "26%"}, "refractive index": {"bar": "missed, with an error in a change of 4.1% among films, against a bar of 3.5% and 19% for predicting no change", "least_change_taken_as_resolved": "7%"}, "dielectric constant κ": {"bar": "missed, with an error in a change of 37% (45% among films), against a bar of 15% and 90% for predicting no change", "least_change_taken_as_resolved": "57%"}, "Tauc gap": {"bar": "missed, with an error in a change of 23%, against a bar of 9% and 39% for predicting no change", "least_change_taken_as_resolved": "26%"}, "mean bond length": {"bar": "missed, with an error in a change of 2.7% among films, against a bar of 2% and 22% for predicting no change", "least_change_taken_as_resolved": "4%"}, "mean coordination number": {"bar": "missed, with an error in a change of 13% (15% among films), against a bar of 10% and 69% for predicting no change", "least_change_taken_as_resolved": "17%"}}}, "density_g_per_cm3": {"mean": 3.779, "standard_error": 0.058, "cells": 6}, "youngs_modulus_gpa": {"mean": 99.8, "standard_error": 8.329, "cells": 6}, "refractive_index": {"mean": 2.271, "standard_error": 0.029, "cells": 4}, "static_dielectric_constant": {"mean": 24.049, "standard_error": 2.131, "cells": 4}, "tauc_gap_ev": {"mean": 4.161, "standard_error": 0.014, "cells": 4}, "mean_coordination": {"mean": 5.322, "standard_error": 0.097, "cells": 6}, "mean_bond_length_angstrom": {"mean": 1.906, "standard_error": 0.007, "cells": 6}, "formation_energy_ev_per_atom": {"mean": -3.105, "standard_error": 0.01, "cells": 6}, "reuss_lower_bound_on_youngs_modulus_gpa": 74.496, "neighbours": {"Ge": {"O": {"number": 4.25, "median_distance_angstrom": 1.768}}, "O": {"Ge": {"number": 0.214, "median_distance_angstrom": 1.768}, "Si": {"number": 0.101, "median_distance_angstrom": 1.623}, "Ti": {"number": 2.347, "median_distance_angstrom": 1.931}}, "Si": {"O": {"number": 4.0, "median_distance_angstrom": 1.623}}, "Ti": {"O": {"number": 5.527, "median_distance_angstrom": 1.931}}}, "spectrum": {"note": "Near and below the gap it includes the defect states that so fast a quench leaves.", "photon_energy_ev": [3.2, 3.7, 4.2, 4.7, 5.2, 5.7, 6.2, 6.7, 7.2], "epsilon_2": [0.0, 0.0, 0.079, 1.669, 4.733, 6.304, 6.425, 5.854, 5.284]}, "notes_on_the_results": {"remarks": ["HSE06's highest filled and lowest empty levels at Γ, which may be a defect's, lie 4.23, 4.19, 3.97, 4.12 eV apart in the cells. It puts the six levels on each side of the gap 1.20 eV further apart, on average, than r²SCAN does.", "Tauc's line is fitted to the cells' mean r²SCAN spectrum of independent electrons, raised by that much, where α is 30,000 to 200,000 cm⁻¹. α first reaches 10,000 cm⁻¹ at 4.30 eV and 100,000 cm⁻¹ at 4.65 eV.", "The cells' own indices are 2.311, 2.278, 2.308, 2.184, and those cells' mean density is 3.780 g/cm³."]}, "run_times": ["melt and quench on the learned potential PET-MAD-S 1.6 (with VASP's single points, to correct its pressure), 6 runs (99 to 102 atoms): 9,361 to 9,831 s each on 4 vCPUs (AMD EPYC).", "r²SCAN+rVV10 relaxation in VASP, 6 runs (99 to 102 atoms): 711 to 10,071 s each on 16 vCPUs (AMD EPYC, Intel Xeon).", "r²SCAN response to a field in VASP, 4 runs (99 atoms): 983 to 4,799 s each on 16 vCPUs (AMD EPYC, Intel Xeon).", "r²SCAN+rVV10 force constants in VASP, 4 runs (99 atoms): 1,344 to 2,490 s each on 16 vCPUs (AMD EPYC, Intel Xeon).", "r²SCAN+rVV10 elastic constants in VASP, 6 runs (99 to 102 atoms): 1,773 to 4,278 s each on 16 vCPUs (AMD EPYC, Intel Xeon).", "HSE06 levels in VASP, 4 runs (99 atoms): 169 to 359 s each on 16 vCPUs (AMD EPYC, Intel Xeon).", "r²SCAN optical spectrum in VASP, 4 runs (99 atoms): 633 to 1,227 s each on 16 vCPUs (AMD EPYC, Intel Xeon)."]}